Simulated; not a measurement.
{"formula": "Bi3SbAs4", "space_group": "Pm-3m", "property": "relaxed structure and formation energy", "method": {"name": "r²SCAN+rVV10", "program": "dft"}, "notes": ["A learned potential took the relaxation's first steps, and DFT finished it. No distortion of lower symmetry was looked for, except any that an order of spins or orbitals brings, so the crystal may be unstable against one.", "The hull is built from a list of measured and predicted phases of these elements, in the same method. Most of those were relaxed by a learned potential and then loosely by DFT, which in a few left the potential's cell as it was.", "Without spin–orbit coupling, which lowers free atoms of Tl, Pb, Bi and Po, the cohesive energy is too high.", "A label such as As1 counts that element's sites, in the structure's order.", "Our list of phases has no other structure of this formula, so none was compared."], "structure": {"cell": {"a": 5.92}, "sites": [["Bi", "3c", 0, 0.5, 0.5], ["Sb", "1a", 0, 0, 0], ["As", "1b", 0.5, 0.5, 0.5], ["As", "3d", 0.5, 0, 0]], "relaxed_in": "r²SCAN+rVV10", "before_relaxation": {"source": "a calculated one from the Alexandria database", "space_group": "Pm-3m", "cell": {"a": 5.991}, "sites": [["Bi", "3c", 0, 0.5, 0.5], ["Sb", "1a", 0, 0, 0], ["As", "1b", 0.5, 0.5, 0.5], ["As", "3d", 0.5, 0, 0]]}}, "values": {"formation_energy_eV_per_atom": 0.028, "energy_above_hull_meV_per_atom": 65, "cohesive_energy_eV_per_atom": 2.81, "band_gap_eV": 0.0, "states_at_fermi_level_per_eV_per_atom": null, "unenhanced_sommerfeld_coefficient_mJ_per_K2_per_mol_of_atoms": null, "density_g_per_cm3": 8.39, "volume_Å3_per_atom": 25.93, "magnetic_order": "none", "formation_energy_with_spin_orbit_eV_per_atom": 0.058, "band_gap_with_spin_orbit_eV": 0.0, "states_at_fermi_level_with_spin_orbit_per_eV_per_atom": null, "dimensions_of_bonding": 3, "is_polar": false, "nearest_neighbours_Å": {"Bi–As": 2.96, "Sb–As": 2.96}, "neighbours": {"Bi": "6 As at 2.96 Å [BiAs₆ octahedron]", "Sb": "6 As at 2.96 Å [SbAs₆ octahedron]", "As1": "6 Bi at 2.96 Å", "As2": "4 Bi at 2.96 Å and 2 Sb at 2.96 Å"}, "lowest_mixture_of_other_formulas": [{"formula": "BiAs", "space_group": "R3m", "share_of_atoms": 0.75, "formation_energy_eV_per_atom": -0.046, "structure_is_by_analogy": true}, {"formula": "SbAs", "space_group": "R3m", "share_of_atoms": 0.25, "formation_energy_eV_per_atom": -0.011, "structure_is_from": "the Materials Project"}], "energy_above_that_mixture_meV_per_atom": 65}, "notes_on_the_results": {"notes": ["The values with spin–orbit coupling rest on a further run, with no atom moved. All the others leave it out. In our tests on four compounds of Pb, formation energies lay 0.12 eV per atom below measured enthalpies on average without the coupling, and 0.03 below with it. Its states at the Fermi level have no value with spin–orbit coupling, since the further runs, on their own k-points, don't agree well enough with the ground state.", "Through its 6 As, Bi shares edges with 8 Bi and 4 Sb, and corners with 6 Bi (Bi–As–Bi 180°). Through its 6 As, Sb shares edges with 12 Bi, and corners with 6 Sb (Sb–As–Sb 180°).", "The formation energy is relative to rhombohedral Bi, rhombohedral Sb and grey As.", "No moments survive from a start with parallel spins.", "It has no gap, as the valence and conduction bands overlap, by at least 0.24 eV.", "With spin–orbit coupling it has no gap, as the valence and conduction bands touch. Without it there is none, as they overlap by at least 0.24 eV.", "No value is given for the states at the Fermi level or the Sommerfeld coefficient, since the k-mesh may be too coarse for them."], "on_the_method": {"known_error": "On compounds with a large volume per atom in our tests, it missed measured formation enthalpies by 0.06 eV per atom and volumes by 1.7% on average. Its competing phases and elements may have used any of our builds. Put on one zero, their energies agreed within 0.13 meV per atom in nine of ten, but about one magnetic run in fifty ended in another state."}}, "run_times": {"relaxation_and_ground_state": ["The learned potential PET-MAD, first guess at the structure, which DFT may not use (8 atoms): 9 s on 4 vCPUs (AMD EPYC).", "r²SCAN+rVV10 single point, 4 runs (8 atoms): from 7 s (256 k-points, light settings) to 11 s (256 k-points, spin-polarised, light settings) on 4 vCPUs (AMD EPYC), summing to 34 s.", "r²SCAN+rVV10 relaxation (8 atoms, 256 k-points, 4 steps): 4 s on 16 vCPUs (AMD EPYC).", "r²SCAN+rVV10 single point with band energies, 3 runs (8 atoms, 256 k-points): from 9 s (bands at 14 k-points) to 16 s (bands at 53 k-points) on 4 vCPUs (AMD EPYC), summing to 40 s.", "r²SCAN+rVV10 single point with band energies (8 atoms, 256 k-points, bands at 142 k-points): 8 s on 16 vCPUs (AMD EPYC).", "r²SCAN+rVV10 single point with density of states (8 atoms, 5×5×5 k-mesh, 10×10×10 k-mesh for the density of states): 16 s on 4 vCPUs (AMD EPYC).", "r²SCAN+rVV10+SOC single point with density of states (8 atoms, 5×5×5 k-mesh, 10×10×10 k-mesh for the density of states): 10 s on 16 vCPUs (AMD EPYC).", "r²SCAN+rVV10+SOC single point with band energies (8 atoms, 5×5×5 k-mesh, bands at 11 k-points): 7 s on 16 vCPUs (AMD EPYC).", "Together these used 14 vCPU-minutes."]}}